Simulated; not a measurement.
{"material": "amorphous Zr₀.₇La₀.₃O₁.₈₅ on In₂AsP", "family": "amorphous insulators on silicon, germanium and other cubic channels", "design": {"channel": "In2AsP", "host": "Zr", "guest": "La", "share": 0.3, "nitrogen": 0}, "what": "one periodic stack of amorphous Zr₀.₇La₀.₃O₁.₈₅ and In₂AsP(001), with two interfaces", "formula": "In48La14Zr33As20O99P20", "method": "A stack is periodic, with two abrupt interfaces on In₂AsP(001), and has no native oxide, interlayer, hydrogen or fixed charge. Both of the channel's faces end in In. The insulator has just enough extra anions to take the electrons of the faces' cut bonds. The channel is an unstrained, ordered cell of eight atoms, and not a random alloy. The insulator was melted and quenched between the faces by the learned potential PET-MAD, with every mass set to 25 u, under restraints that keep the channel whole, its back bonds free of anions, the anions apart and the film unpolarised. Then r²SCAN relaxed it for up to about eight steps at one k-point, with the channel's inner planes held, and lined up the two sides by the potentials at their atoms. The insulator's edges are medians over 6 cells of the glass alone, which PET-MAD quenched and r²SCAN relaxed. They are from PBE0 with 1/ε∞ of exact exchange, in one snapshot of PET-MAD's zero-point and 300 K vibrations. The channel's edges are HSE06's at r²SCAN's lattice, with the valence edge raised as spin–orbit coupling raises r²SCAN's. The code is our DFT code, but for the channel's lattice and spin–orbit shift and the glass's ε∞, which are VASP's.", "check_against_measurements": {"summary": "This method failed its check, against internal photoemission from one group on 12 channels and photoemission from seven groups on silicon. Between channels, a change in the insulator's conduction edge over the channel's valence edge was 0.68 eV off (root mean square), where 0.5 was allowed and predicting no change gives 0.70. A change of insulator was 0.69 eV off for electrons, against 0.64, and 0.87 for holes, against 0.92. Without silica, both were about twice as far off as predicting no change. Against internal photoemission, the conduction edges of insulators other than silica lay 0.5 eV too low on silicon, on average, and 0.5 eV too high on germanium. Barriers for holes were 0.7 eV too high on average, and Al₂O₃'s and HfO₂'s on silicon 0.9 to 2.3 eV too high. Nine of the alloy channels weren't compared, SiGe among them. The channel's gap, which the barrier for electrons subtracts, is unchecked, as are the density, the permittivity and the bonds.", "properties": {}}, "caveats": ["The potential feels no long-range field, and it sets where the ions near the interface end up, and so the interface's dipole. Melting eight pairs again in r²SCAN moved their mean barriers by up to 0.7 eV, and the standard errors leave that out.", "A stack has a gap if r²SCAN gives it over 0.3 eV at its one k-point. The others are averaged in, and the mean is unsound if they are the majority.", "By our own rule, a cell is partly crystallised if its cations' strongest Bragg peak is over half a perfect crystal's. Glassy ones have 0.15 to 0.4 of it, and some lie between.", "The hybrid's gaps of these glasses can miss those of real films by about 2 eV either way. Silica's is 9.9 eV against a measured 8.9 (Afanas'ev and Stesmans, 2000)."], "this_stack": {"electron_barrier_ev": 2.963, "hole_barrier_ev": 2.026, "r2scan_gap_at_one_k_point_ev": 1.61}, "mean_of_all_stacks": {"electron_barrier_ev": 2.724, "hole_barrier_ev": 2.262, "percent_with_a_gap": 100.0}, "partly_crystallised": false, "strongest_bragg_peak_of_the_cations": 0.161, "mean_atom_of_the_channel_faces": {"bonds_to_insulator_anions": 2.375, "bonds_to_insulator_cations": 0.375, "bonds_along_the_face": 0.0, "share_with_under_four_bonds": 0.0}, "largest_force_left_ev_angstrom": 0.116, "quench_ps": 13.8, "structure_from_learned_potential": {"lattice_angstrom": [[12.012, 0.0, 0.0], [0.0, 12.012, 0.0], [0.0, 0.0, 32.775]], "sites_fractional": [["In", 0.0006, 0.9891, 0.4678], ["In", 0.2555, 0.2609, 0.4584], ["In", 0.9869, 0.4939, 0.4611], ["In", 0.2686, 0.7843, 0.4587], ["In", 0.4994, 0.9938, 0.4535], ["In", 0.7733, 0.2774, 0.4498], ["In", 0.5079, 0.4965, 0.4581], ["In", 0.7511, 0.776, 0.4548], ["P", 0.1273, 0.3865, 0.416], ["As", 0.3785, 0.1318, 0.412], ["P", 0.1248, 0.8823, 0.4146], ["As", 0.3785, 0.6316, 0.4167], ["P", 0.6333, 0.3863, 0.4096], ["As", 0.8826, 0.117, 0.4158], ["P", 0.6265, 0.8807, 0.4086], ["As", 0.8736, 0.6292, 0.4135], ["In", 0.0096, 0.2522, 0.369], ["In", 0.2464, 0.0034, 0.3671], ["In", 0.0084, 0.7523, 0.3679], ["In", 0.2491, 0.5055, 0.3681], ["In", 0.5087, 0.2541, 0.3663], ["In", 0.752, 0.0065, 0.3653], ["In", 0.5034, 0.7482, 0.3661], ["In", 0.7531, 0.5086, 0.3642], ["P", 0.125, 0.125, 0.3207], ["As", 0.375, 0.375, 0.3207], ["P", 0.125, 0.625, 0.3207], ["As", 0.375, 0.875, 0.3207], ["P", 0.625, 0.125, 0.3207], ["As", 0.875, 0.375, 0.3207], ["P", 0.625, 0.625, 0.3207], ["As", 0.875, 0.875, 0.3207], ["In", 0.004, 0.0, 0.2749], ["In", 0.246, 0.25, 0.2749], ["In", 0.004, 0.5, 0.2749], ["In", 0.246, 0.75, 0.2749], ["In", 0.504, 0.0, 0.2749], ["In", 0.746, 0.25, 0.2749], ["In", 0.504, 0.5, 0.2749], ["In", 0.746, 0.75, 0.2749], ["P", 0.125, 0.375, 0.2291], ["As", 0.375, 0.125, 0.2291], ["P", 0.125, 0.875, 0.2291], ["As", 0.375, 0.625, 0.2291], ["P", 0.625, 0.375, 0.2291], ["As", 0.875, 0.125, 0.2291], ["P", 0.625, 0.875, 0.2291], ["As", 0.875, 0.625, 0.2291], ["In", 0.004, 0.25, 0.1832], ["In", 0.246, 0.0, 0.1832], ["In", 0.004, 0.75, 0.1832], ["In", 0.246, 0.5, 0.1832], ["In", 0.504, 0.25, 0.1832], ["In", 0.746, 0.0, 0.1832], ["In", 0.504, 0.75, 0.1832], ["In", 0.746, 0.5, 0.1832], ["P", 0.125, 0.125, 0.1374], ["As", 0.375, 0.375, 0.1374], ["P", 0.125, 0.625, 0.1374], ["As", 0.375, 0.875, 0.1374], ["P", 0.625, 0.125, 0.1374], ["As", 0.875, 0.375, 0.1374], ["P", 0.625, 0.625, 0.1374], ["As", 0.875, 0.875, 0.1374], ["In", 0.009, 0.9985, 0.0901], ["In", 0.246, 0.25, 0.0919], ["In", 0.9995, 0.5027, 0.0947], ["In", 0.2467, 0.7562, 0.0905], ["In", 0.5015, 0.0042, 0.0899], ["In", 0.742, 0.2544, 0.09], ["In", 0.507, 0.4994, 0.0927], ["In", 0.7409, 0.7547, 0.0917], ["P", 0.1229, 0.3858, 0.0487], ["As", 0.3718, 0.1299, 0.0436], ["P", 0.133, 0.8791, 0.0399], ["As", 0.3941, 0.639, 0.048], ["P", 0.6258, 0.3859, 0.0423], ["As", 0.8815, 0.1326, 0.0449], ["P", 0.6216, 0.8772, 0.0419], ["As", 0.8772, 0.6288, 0.0499], ["In", 0.0188, 0.2571, 0.0014], ["In", 0.2436, 0.0142, 0.9908], ["In", 0.0227, 0.7276, 0.9992], ["In", 0.2485, 0.5202, 0.0107], ["In", 0.4726, 0.287, 0.001], ["In", 0.7756, 0.9798, 0.004], ["In", 0.5284, 0.7342, 0.9919], ["In", 0.7484, 0.5211, 0.9975], ["O", 0.172, 0.6478, 0.9731], ["O", 0.2933, 0.5337, 0.904], ["O", 0.3057, 0.5937, 0.6405], ["Zr", 0.8638, 0.3175, 0.5433], ["O", 0.9707, 0.3037, 0.6938], ["La", 0.1808, 0.6537, 0.6877], ["O", 0.836, 0.3028, 0.7681], ["Zr", 0.6583, 0.1346, 0.5407], ["O", 0.4524, 0.9074, 0.8749], ["O", 0.0593, 0.9388, 0.6132], ["Zr", 0.4579, 0.2478, 0.8113], ["O", 0.0458, 0.6153, 0.6219], ["Zr", 0.4613, 0.5255, 0.8264], ["O", 0.8894, 0.8417, 0.4859], ["O", 0.0041, 0.7238, 0.7047], ["O", 0.8288, 0.6616, 0.586], ["O", 0.8754, 0.8471, 0.9803], ["La", 0.6216, 0.7387, 0.7336], ["O", 0.1765, 0.7384, 0.8681], ["O", 0.4526, 0.4127, 0.7794], ["O", 0.6188, 0.2966, 0.8189], ["O", 0.0251, 0.2207, 0.8601], ["O", 0.9174, 0.5934, 0.9607], ["O", 0.0299, 0.5357, 0.8773], ["Zr", 0.9055, 0.4609, 0.9143], ["Zr", 0.4608, 0.8543, 0.819], ["La", 0.1545, 0.4162, 0.8512], ["La", 0.8159, 0.9436, 0.7957], ["Zr", 0.2745, 0.3964, 0.7588], ["La", 0.2689, 0.9836, 0.6354], ["O", 0.4756, 0.9904, 0.6122], ["O", 0.5434, 0.4906, 0.5208], ["Zr", 0.5506, 0.0324, 0.7249], ["Zr", 0.5255, 0.1752, 0.6266], ["O", 0.2783, 0.5303, 0.809], ["O", 0.2882, 0.2484, 0.5245], ["O", 0.7129, 0.6925, 0.5106], ["Zr", 0.883, 0.7069, 0.5298], ["La", 0.6408, 0.3514, 0.8893], ["O", 0.1706, 0.2636, 0.7415], ["O", 0.9869, 0.0305, 0.9146], ["O", 0.9981, 0.3203, 0.9398], ["O", 0.8579, 0.7187, 0.8154], ["O", 0.9425, 0.1047, 0.7882], ["O", 0.4727, 0.8872, 0.7539], ["O", 0.1851, 0.0556, 0.8773], ["Zr", 0.093, 0.1818, 0.9132], ["O", 0.2283, 0.8783, 0.9301], ["O", 0.3623, 0.0713, 0.9491], ["O", 0.9063, 0.3527, 0.4842], ["Zr", 0.2879, 0.1729, 0.7067], ["Zr", 0.1339, 0.8707, 0.5562], ["O", 0.7597, 0.4312, 0.9431], ["La", 0.8049, 0.185, 0.7045], ["Zr", 0.5987, 0.6339, 0.5595], ["La", 0.4347, 0.8788, 0.5522], ["O", 0.797, 0.0986, 0.8529], ["O", 0.9933, 0.7864, 0.5637], ["O", 0.3553, 0.3354, 0.7112], ["O", 0.6641, 0.0863, 0.5988], ["La", 0.9411, 0.7807, 0.6351], ["O", 0.8286, 0.5006, 0.6521], ["Zr", 0.8276, 0.731, 0.9395], ["Zr", 0.6665, 0.4645, 0.6565], ["O", 0.3697, 0.1924, 0.6455], ["La", 0.1339, 0.1393, 0.7989], ["O", 0.8027, 0.7882, 0.7428], ["O", 0.3478, 0.4411, 0.5722], ["O", 0.6098, 0.1168, 0.6766], ["O", 0.6237, 0.557, 0.704], ["O", 0.5947, 0.5612, 0.6118], ["Zr", 0.8218, 0.0062, 0.9028], ["Zr", 0.6388, 0.9272, 0.6252], ["O", 0.1407, 0.4892, 0.736], ["O", 0.0764, 0.1629, 0.5864], ["O", 0.6295, 0.8396, 0.8092], ["O", 0.8858, 0.5234, 0.7497], ["O", 0.4141, 0.6965, 0.8294], ["O", 0.6101, 0.8828, 0.6833], ["Zr", 0.091, 0.9057, 0.8921], ["O", 0.2608, 0.8135, 0.5936], ["Zr", 0.169, 0.1336, 0.5367], ["La", 0.6731, 0.4238, 0.7612], ["O", 0.769, 0.8468, 0.8956], ["O", 0.1752, 0.3719, 0.6435], ["Zr", 0.266, 0.7009, 0.9249], ["O", 0.52, 0.2224, 0.5608], ["Zr", 0.9313, 0.049, 0.5958], ["O", 0.2579, 0.005, 0.5555], ["O", 0.3952, 0.8823, 0.4816], ["O", 0.4428, 0.684, 0.5509], ["Zr", 0.3578, 0.3828, 0.9189], ["Zr", 0.0639, 0.2587, 0.6413], ["La", 0.6844, 0.686, 0.8505], ["O", 0.7856, 0.44, 0.566], ["O", 0.6806, 0.6702, 0.9672], ["O", 0.1647, 0.1371, 0.6679], ["O", 0.1256, 0.1387, 0.9732], ["O", 0.707, 0.2666, 0.5082], ["O", 0.3819, 0.0191, 0.6975], ["O", 0.5044, 0.3094, 0.9388], ["O", 0.415, 0.7227, 0.9456], ["O", 0.8178, 0.9285, 0.6166], ["Zr", 0.8823, 0.2396, 0.8234], ["Zr", 0.9288, 0.6808, 0.7563], ["O", 0.5853, 0.0182, 0.5084], ["Zr", 0.302, 0.8999, 0.7368], ["O", 0.0676, 0.6727, 0.7983], ["O", 0.4678, 0.1509, 0.7594], ["O", 0.9115, 0.1442, 0.6427], ["O", 0.7049, 0.0417, 0.7499], ["La", 0.3631, 0.4095, 0.6441], ["O", 0.597, 0.5942, 0.7919], ["O", 0.2803, 0.2883, 0.8076], ["O", 0.0394, 0.0004, 0.5303], ["O", 0.3955, 0.3708, 0.4738], ["O", 0.0018, 0.8787, 0.842], ["O", 0.8381, 0.3662, 0.8667], ["O", 0.8377, 0.622, 0.888], ["O", 0.9933, 0.7759, 0.9149], ["O", 0.702, 0.3394, 0.6997], ["O", 0.5844, 0.5303, 0.87], ["O", 0.2247, 0.0456, 0.7489], ["Zr", 0.3518, 0.029, 0.8932], ["O", 0.9774, 0.3586, 0.5889], ["O", 0.2298, 0.8509, 0.685], ["O", 0.5555, 0.3387, 0.6353], ["O", 0.1274, 0.1393, 0.4771], ["O", 0.4233, 0.1363, 0.8552], ["O", 0.6075, 0.8081, 0.5846], ["O", 0.433, 0.3788, 0.8616], ["Zr", 0.9846, 0.6963, 0.8565], ["La", 0.2623, 0.621, 0.5747], ["Zr", 0.9158, 0.5154, 0.6032], ["O", 0.9733, 0.5735, 0.5172], ["Zr", 0.4324, 0.3531, 0.5344], ["O", 0.2921, 0.8729, 0.8037], ["O", 0.3411, 0.3998, 0.9807], ["O", 0.0324, 0.3407, 0.7999], ["O", 0.2754, 0.7206, 0.748], ["Zr", 0.9976, 0.3936, 0.7434], ["O", 0.7429, 0.0606, 0.9491], ["Zr", 0.2376, 0.7022, 0.807], ["O", 0.1986, 0.7596, 0.5157], ["O", 0.2245, 0.2903, 0.9034], ["O", 0.8392, 0.1467, 0.5532]]}, "structure_after_r2scan": {"lattice_angstrom": [[12.012, 0.0, 0.0], [0.0, 12.012, 0.0], [0.0, 0.0, 32.775]], "sites_fractional": [["In", 0.9907, 0.9783, 0.4669], ["In", 0.2458, 0.2492, 0.4584], ["In", 0.9767, 0.4815, 0.461], ["In", 0.2588, 0.773, 0.4568], ["In", 0.4909, 0.9821, 0.4525], ["In", 0.7599, 0.2675, 0.4494], ["In", 0.4987, 0.4849, 0.4585], ["In", 0.7436, 0.7656, 0.4548], ["P", 0.1214, 0.3797, 0.416], ["As", 0.3748, 0.126, 0.4121], ["P", 0.1179, 0.8771, 0.4135], ["As", 0.3747, 0.6236, 0.4162], ["P", 0.6265, 0.3822, 0.4088], ["As", 0.8757, 0.111, 0.416], ["P", 0.6227, 0.8738, 0.4079], ["As", 0.8703, 0.6231, 0.4133], ["In", 0.0037, 0.2466, 0.3694], ["In", 0.243, 0.9993, 0.3674], ["In", 0.0033, 0.7472, 0.3675], ["In", 0.2446, 0.5, 0.3682], ["In", 0.5037, 0.2491, 0.3662], ["In", 0.7478, 0.0021, 0.3653], ["In", 0.4986, 0.7429, 0.366], ["In", 0.7492, 0.5045, 0.3643], ["P", 0.125, 0.125, 0.3207], ["As", 0.375, 0.375, 0.3207], ["P", 0.125, 0.625, 0.3207], ["As", 0.375, 0.875, 0.3207], ["P", 0.625, 0.125, 0.3207], ["As", 0.875, 0.375, 0.3207], ["P", 0.625, 0.625, 0.3207], ["As", 0.875, 0.875, 0.3207], ["In", 0.004, 0.0, 0.2749], ["In", 0.246, 0.25, 0.2749], ["In", 0.004, 0.5, 0.2749], ["In", 0.246, 0.75, 0.2749], ["In", 0.504, 0.0, 0.2749], ["In", 0.746, 0.25, 0.2749], ["In", 0.504, 0.5, 0.2749], ["In", 0.746, 0.75, 0.2749], ["P", 0.125, 0.375, 0.2291], ["As", 0.375, 0.125, 0.2291], ["P", 0.125, 0.875, 0.2291], ["As", 0.375, 0.625, 0.2291], ["P", 0.625, 0.375, 0.2291], ["As", 0.875, 0.125, 0.2291], ["P", 0.625, 0.875, 0.2291], ["As", 0.875, 0.625, 0.2291], ["In", 0.004, 0.25, 0.1832], ["In", 0.246, 0.0, 0.1832], ["In", 0.004, 0.75, 0.1832], ["In", 0.246, 0.5, 0.1832], ["In", 0.504, 0.25, 0.1832], ["In", 0.746, 0.0, 0.1832], ["In", 0.504, 0.75, 0.1832], ["In", 0.746, 0.5, 0.1832], ["P", 0.125, 0.125, 0.1374], ["As", 0.375, 0.375, 0.1374], ["P", 0.125, 0.625, 0.1374], ["As", 0.375, 0.875, 0.1374], ["P", 0.625, 0.125, 0.1374], ["As", 0.875, 0.375, 0.1374], ["P", 0.625, 0.625, 0.1374], ["As", 0.875, 0.875, 0.1374], ["In", 0.0033, 0.0021, 0.0908], ["In", 0.2488, 0.2456, 0.0917], ["In", 0.9929, 0.5093, 0.0927], ["In", 0.2471, 0.7521, 0.0914], ["In", 0.5026, 0.002, 0.0891], ["In", 0.7439, 0.2504, 0.0903], ["In", 0.5073, 0.4994, 0.0926], ["In", 0.747, 0.7476, 0.0892], ["P", 0.1154, 0.3756, 0.0512], ["As", 0.3686, 0.1221, 0.0427], ["P", 0.1283, 0.878, 0.0449], ["As", 0.3873, 0.6321, 0.0477], ["P", 0.6235, 0.379, 0.0435], ["As", 0.8739, 0.1255, 0.0429], ["P", 0.6169, 0.868, 0.0412], ["As", 0.8809, 0.6312, 0.0432], ["In", 0.0165, 0.2492, 0.0015], ["In", 0.2326, 0.9972, 0.9925], ["In", 0.0373, 0.7548, 0.9899], ["In", 0.2401, 0.5061, 0.0134], ["In", 0.468, 0.2828, 0.0028], ["In", 0.7699, 0.9682, 0.0016], ["In", 0.5181, 0.7244, 0.9906], ["In", 0.7435, 0.5013, 0.9953], ["O", 0.1626, 0.6269, 0.976], ["O", 0.2699, 0.5135, 0.9081], ["O", 0.2877, 0.5714, 0.6392], ["Zr", 0.847, 0.3042, 0.5418], ["O", 0.9516, 0.2854, 0.6927], ["La", 0.1608, 0.6268, 0.6871], ["O", 0.8275, 0.2789, 0.7677], ["Zr", 0.6455, 0.1172, 0.5401], ["O", 0.4205, 0.9125, 0.8699], ["O", 0.0464, 0.9222, 0.6109], ["Zr", 0.4497, 0.2345, 0.8096], ["O", 0.023, 0.5955, 0.6253], ["Zr", 0.4485, 0.5108, 0.8246], ["O", 0.8804, 0.8305, 0.4868], ["O", 0.9892, 0.708, 0.706], ["O", 0.8128, 0.6469, 0.5848], ["O", 0.8683, 0.8366, 0.9775], ["La", 0.6016, 0.716, 0.7322], ["O", 0.1695, 0.7315, 0.8704], ["O", 0.4325, 0.3948, 0.7781], ["O", 0.6059, 0.2934, 0.8159], ["O", 0.0162, 0.1926, 0.8607], ["O", 0.891, 0.553, 0.9591], ["O", 0.0158, 0.513, 0.8757], ["Zr", 0.8889, 0.4355, 0.9126], ["Zr", 0.4416, 0.8401, 0.8172], ["La", 0.1456, 0.3925, 0.8528], ["La", 0.7964, 0.9254, 0.7947], ["Zr", 0.2573, 0.3728, 0.7591], ["La", 0.2544, 0.963, 0.6338], ["O", 0.4612, 0.9708, 0.6114], ["O", 0.5337, 0.4754, 0.5207], ["Zr", 0.5345, 0.0094, 0.7239], ["Zr", 0.506, 0.154, 0.6255], ["O", 0.2612, 0.5112, 0.8098], ["O", 0.2775, 0.234, 0.5237], ["O", 0.7037, 0.6771, 0.5089], ["Zr", 0.8733, 0.691, 0.5294], ["La", 0.6231, 0.3296, 0.888], ["O", 0.1463, 0.2435, 0.7413], ["O", 0.9881, 0.0081, 0.9181], ["O", 0.9911, 0.3001, 0.9385], ["O", 0.8436, 0.7008, 0.8157], ["O", 0.9318, 0.0799, 0.7875], ["O", 0.4544, 0.8624, 0.752], ["O", 0.1851, 0.0298, 0.8792], ["Zr", 0.0817, 0.1585, 0.9147], ["O", 0.1742, 0.8426, 0.9465], ["O", 0.3539, 0.0336, 0.9505], ["O", 0.8931, 0.3414, 0.4832], ["Zr", 0.2585, 0.1515, 0.7038], ["Zr", 0.1225, 0.854, 0.5538], ["O", 0.7408, 0.4023, 0.941], ["La", 0.7872, 0.1648, 0.7033], ["Zr", 0.592, 0.6189, 0.5587], ["La", 0.4246, 0.8643, 0.5498], ["O", 0.7926, 0.0686, 0.8524], ["O", 0.9897, 0.7606, 0.5637], ["O", 0.3344, 0.3083, 0.7114], ["O", 0.6487, 0.0694, 0.5986], ["La", 0.9328, 0.7673, 0.6353], ["O", 0.8073, 0.4795, 0.6514], ["Zr", 0.8185, 0.7054, 0.9416], ["Zr", 0.6453, 0.4435, 0.6557], ["O", 0.3479, 0.1695, 0.6434], ["La", 0.1201, 0.1145, 0.7983], ["O", 0.7832, 0.761, 0.7427], ["O", 0.3362, 0.423, 0.5711], ["O", 0.5885, 0.1005, 0.6766], ["O", 0.6037, 0.5374, 0.7027], ["O", 0.581, 0.5433, 0.6103], ["Zr", 0.8263, 0.9718, 0.9008], ["Zr", 0.626, 0.9091, 0.624], ["O", 0.1251, 0.4678, 0.7369], ["O", 0.0595, 0.1484, 0.5842], ["O", 0.6101, 0.8281, 0.8107], ["O", 0.8746, 0.5016, 0.7509], ["O", 0.3989, 0.6815, 0.8292], ["O", 0.5958, 0.8657, 0.6821], ["Zr", 0.0908, 0.8839, 0.8938], ["O", 0.2498, 0.7972, 0.5908], ["Zr", 0.1576, 0.1197, 0.536], ["La", 0.6706, 0.4109, 0.7605], ["O", 0.7553, 0.8169, 0.8983], ["O", 0.1549, 0.3513, 0.6456], ["Zr", 0.2508, 0.6774, 0.9268], ["O", 0.5065, 0.2034, 0.56], ["Zr", 0.917, 0.032, 0.5937], ["O", 0.2457, 0.9903, 0.5546], ["O", 0.3824, 0.874, 0.4793], ["O", 0.4343, 0.6694, 0.5482], ["Zr", 0.3461, 0.3644, 0.9199], ["Zr", 0.0402, 0.2422, 0.6397], ["La", 0.6699, 0.6707, 0.8506], ["O", 0.7682, 0.4267, 0.564], ["O", 0.6683, 0.6526, 0.9687], ["O", 0.1387, 0.1161, 0.6656], ["O", 0.1211, 0.1268, 0.9754], ["O", 0.6909, 0.2513, 0.5071], ["O", 0.364, 0.0031, 0.6981], ["O", 0.4911, 0.2924, 0.9398], ["O", 0.3995, 0.7125, 0.945], ["O", 0.8047, 0.9099, 0.6148], ["Zr", 0.8734, 0.215, 0.8237], ["Zr", 0.9133, 0.6608, 0.7569], ["O", 0.5737, 0.9988, 0.5084], ["Zr", 0.2834, 0.8783, 0.7349], ["O", 0.052, 0.6632, 0.8003], ["O", 0.4637, 0.1156, 0.7664], ["O", 0.8936, 0.1237, 0.6412], ["O", 0.6921, 0.0188, 0.7471], ["La", 0.3414, 0.3863, 0.6432], ["O", 0.583, 0.5784, 0.7903], ["O", 0.2682, 0.2613, 0.8071], ["O", 0.0283, 0.9848, 0.5292], ["O", 0.3866, 0.3585, 0.4734], ["O", 0.9674, 0.8618, 0.8531], ["O", 0.8213, 0.3366, 0.8656], ["O", 0.8243, 0.6014, 0.8876], ["O", 0.9849, 0.7432, 0.9195], ["O", 0.6849, 0.3207, 0.6994], ["O", 0.5698, 0.5147, 0.8686], ["O", 0.2003, 0.0226, 0.7456], ["Zr", 0.354, 0.047, 0.8926], ["O", 0.9558, 0.342, 0.5895], ["O", 0.2141, 0.8276, 0.6831], ["O", 0.5343, 0.3181, 0.6348], ["O", 0.1177, 0.1266, 0.4762], ["O", 0.4504, 0.1534, 0.8632], ["O", 0.5961, 0.7909, 0.5834], ["O", 0.4101, 0.3732, 0.8617], ["Zr", 0.9663, 0.6761, 0.8584], ["La", 0.2593, 0.6065, 0.5725], ["Zr", 0.8956, 0.4998, 0.6035], ["O", 0.9607, 0.5557, 0.5176], ["Zr", 0.4246, 0.3374, 0.5337], ["O", 0.2711, 0.8538, 0.8007], ["O", 0.3357, 0.3907, 0.9822], ["O", 0.0202, 0.3179, 0.8018], ["O", 0.2588, 0.6969, 0.7473], ["Zr", 0.9838, 0.3669, 0.7441], ["O", 0.7455, 0.0372, 0.945], ["Zr", 0.2221, 0.6834, 0.8059], ["O", 0.1875, 0.7444, 0.513], ["O", 0.224, 0.2567, 0.9045], ["O", 0.8239, 0.1315, 0.552]]}, "definitions": "The barrier for holes is the channel's valence edge less the insulator's, and that for electrons is the insulator's conduction edge less the channel's. By our own rule, the glass's valence edge passes over one filled level for every 20 anions, which in oxides usually puts it 0.2 to 0.7 eV under the highest, and with nitrogen can put it further. Its conduction edge passes over up to as many empty levels that are spread over fewer than ten atoms.", "run_times": ["r²SCAN and HSE06 on the channel's crystal in our DFT code (8 atoms): 118 s on 16 vCPUs (AMD EPYC).", "melt, quench and vibrations of the glass with PET-MAD, 6 runs (97 atoms): 1,274 to 2,112 s each on 4 vCPUs (AMD EPYC, Intel Xeon).", "r²SCAN relaxation of the glass in our DFT code, 6 runs (97 atoms): 145 to 419 s each on 16 vCPUs (AMD EPYC).", "levels of the glass in our DFT code, once with HSE06 and twice with dielectric-dependent PBE0, 6 runs (97 atoms): 240 to 477 s each on 16 vCPUs (AMD EPYC, Intel Xeon).", "melt and quench of the insulator on the channel with PET-MAD, 10 runs (234 atoms): 1,081 to 1,976 s each on 16 vCPUs (AMD EPYC).", "r²SCAN relaxation of the stack in our DFT code, 10 runs (234 atoms): 307 to 572 s each on 16 vCPUs (AMD EPYC, Intel Xeon)."]}